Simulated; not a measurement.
{"formula": "YGe", "space_group": "Pnma", "property": "phonon spectrum", "method": {"name": "harmonic phonons by finite displacements in r²SCAN", "program": "The DFT code for the forces and phonopy 4.13 for the interpolation, with our own scripts for the force constants and sums", "known_error": "In our tests on crystals that r²SCAN makes metals without moments, the entropy at 298 K was typically 2% from the measured one and at worst 13% too low (13 crystals), the highest optical frequency at Γ, without any longitudinal shift, typically 4% and at worst 14% (14), and the zone's boundary wasn't tested."}, "notes": ["The force constants are from frozen waves at 9 distinct wavevectors, on a superlattice that is at least 13 Å across.", "The electrons are smeared by 0.15 eV, which weakens any anomaly that comes from the Fermi surface.", "The sums over the modes are given whether or not the crystal survives to each temperature, and leave out anharmonicity, thermal expansion and the electrons' part.", "The k-points can move a metal's low modes far: in our tests a denser mesh raised one by half in one metal, and made a large imaginary one real in another.", "An instability that the Fermi surface causes between the calculated wavevectors could be missed, as could a weak one to a uniform strain.", "The Debye temperature is that of a Debye spectrum with the same mean frequency, and can lie far from the usual one, which rests on the sound waves.", "The dispersion's lines are in the reciprocal axes of the conventional cell, and run from Γ up to the wave that doubles the primitive cell. A point with * is interpolated, which is least sure for the lowest branches, and can make a real mode imaginary.", "Wavevectors q are in the reciprocal axes of the conventional cell."], "structure": {"cell": {"a": 7.973, "b": 3.941, "c": 5.78}, "sites": [["Y", "4c", 0.1804, 0.25, 0.1188], ["Ge", "4c", 0.0416, 0.25, 0.6426]], "relaxed_in": "r²SCAN", "starting_structure": "a calculated one from the Alexandria database"}, "values": {"has_imaginary_modes": false, "highest_frequency_cm-1": 207, "optical_frequencies_at_gamma_cm-1": [96, 112, 126, 133, 134, 137, 137, 138, 152, 162, 164, 166, 177, 178, 181, 184, 194, 196, 201, 204, 206], "frequencies_at_zone_boundary_cm-1": {"q = (1/2, 0, 0)": [62, 62, 77, 77, 99, 99, 118, 118, 134, 134, 142, 142, 169, 169, 172, 172, 186, 186, 189, 189, 197, 197, 203, 203], "q = (0, 0, 1/2)": [81, 81, 83, 83, 114, 114, 134, 134, 138, 138, 147, 147, 159, 159, 166, 166, 182, 182, 190, 190, 197, 197, 201, 201], "q = (0, 1/2, 0)": [90, 90, 106, 106, 111, 111, 115, 115, 136, 136, 142, 142, 157, 157, 165, 165, 169, 169, 183, 183, 192, 192, 207, 207], "q = (1/2, 0, 1/2)": [90, 90, 94, 94, 107, 107, 122, 122, 132, 132, 154, 154, 155, 155, 177, 177, 179, 179, 191, 191, 192, 192, 204, 204], "q = (0, 1/2, 1/2)": [99, 99, 105, 105, 120, 120, 124, 124, 135, 135, 151, 151, 155, 155, 162, 162, 179, 179, 184, 184, 189, 189, 207, 207], "q = (1/2, 1/2, 0)": [99, 99, 99, 99, 121, 121, 121, 121, 129, 129, 129, 129, 166, 166, 166, 166, 176, 176, 176, 176, 200, 200, 200, 200], "q = (1/2, 1/2, 1/2)": [107, 107, 107, 107, 127, 127, 127, 127, 132, 132, 132, 132, 159, 159, 159, 159, 182, 182, 182, 182, 200, 200, 200, 200]}, "dispersion_cm-1": {"(ζ, 0, 0)": {"ζ = 0": [0, 0, 0, 96, 112, 126, 133, 134, 137, 137, 138, 152, 162, 164, 166, 177, 178, 181, 184, 194, 196, 201, 204, 206], "ζ = 1/8*": [16, 21, 26, 93, 112, 123, 127, 134, 135, 137, 144, 153, 153, 165, 170, 177, 178, 184, 184, 194, 195, 201, 204, 205], "ζ = 1/4*": [33, 41, 52, 86, 109, 113, 128, 129, 134, 136, 141, 146, 157, 168, 175, 175, 176, 185, 189, 194, 194, 201, 203, 203], "ζ = 3/8*": [48, 60, 75, 77, 94, 114, 119, 123, 132, 136, 139, 144, 163, 170, 173, 173, 180, 187, 191, 192, 194, 199, 203, 203], "ζ = 1/2": [62, 62, 77, 77, 99, 99, 118, 118, 134, 134, 142, 142, 169, 169, 172, 172, 186, 186, 189, 189, 197, 197, 203, 203]}, "(0, ζ, 0)": {"ζ = 0": [0, 0, 0, 96, 112, 126, 133, 134, 137, 137, 138, 152, 162, 164, 166, 177, 178, 181, 184, 194, 196, 201, 204, 206], "ζ = 1/8*": [28, 38, 44, 96, 117, 122, 126, 131, 133, 134, 138, 143, 161, 170, 173, 173, 179, 179, 189, 189, 198, 198, 199, 202], "ζ = 1/4*": [55, 73, 88, 101, 108, 120, 124, 126, 130, 130, 130, 131, 158, 159, 177, 179, 179, 181, 182, 191, 193, 194, 194, 203], "ζ = 3/8*": [77, 98, 98, 107, 115, 117, 118, 118, 120, 131, 132, 144, 147, 164, 166, 171, 173, 181, 182, 183, 183, 202, 202, 203], "ζ = 1/2": [90, 90, 106, 106, 111, 111, 115, 115, 136, 136, 142, 142, 157, 157, 165, 165, 169, 169, 183, 183, 192, 192, 207, 207]}, "(0, 0, ζ)": {"ζ = 0": [0, 0, 0, 96, 112, 126, 133, 134, 137, 137, 138, 152, 162, 164, 166, 177, 178, 181, 184, 194, 196, 201, 204, 206], "ζ = 1/8*": [23, 24, 39, 99, 110, 123, 125, 136, 138, 138, 141, 153, 162, 164, 168, 176, 176, 180, 186, 195, 196, 200, 203, 205], "ζ = 1/4*": [44, 47, 75, 104, 105, 110, 124, 133, 138, 140, 146, 153, 160, 165, 170, 171, 175, 178, 190, 196, 196, 198, 202, 203], "ζ = 3/8*": [63, 67, 95, 96, 106, 110, 124, 132, 136, 143, 149, 153, 155, 165, 166, 169, 178, 180, 191, 194, 194, 198, 201, 202], "ζ = 1/2": [81, 81, 83, 83, 114, 114, 134, 134, 138, 138, 147, 147, 159, 159, 166, 166, 182, 182, 190, 190, 197, 197, 201, 201]}}, "density_of_states": {"bin_width_cm-1": 20, "percent_of_modes": [0, 0, 1, 3, 8, 13, 19, 11, 18, 19, 7]}, "mean_frequency_cm-1": 148, "mean_frequency_by_element_cm-1": {"Y": 146, "Ge": 151}, "debye_temperature_of_the_mean_frequency_K": 284, "widest_gap_cm-1": 0, "zero_point_energy_meV_per_atom": 27.6, "vibrational_free_energy_meV_per_atom": {"50 K": 27, "100 K": 24, "200 K": 4, "298 K": -27, "600 K": -166, "1000 K": -410}, "vibrational_entropy_J_per_K_mol_atoms": {"50 K": 2.9, "100 K": 11.5, "200 K": 25.6, "298 K": 34.9, "600 K": 51.9, "1000 K": 64.6}, "isochoric_heat_capacity_J_per_K_mol_atoms": {"50 K": 7.4, "100 K": 17.2, "200 K": 22.6, "298 K": 23.8, "600 K": 24.7, "1000 K": 24.8}, "isochoric_specific_heat_at_298_K_J_per_g_K": 0.295, "mean_on_site_force_constant_N_per_m": {"Y": 118, "Ge": 104}, "rms_displacement_along_one_axis_at_298_K_Å": {"Y": 0.074, "Ge": 0.08}, "rms_displacement_along_one_axis_at_0_K_Å": {"Y": 0.038, "Ge": 0.041}, "rms_displacement_by_axis_at_298_K_Å": {"Y": {"a": 0.074, "b": 0.075, "c": 0.073}, "Ge": {"a": 0.077, "b": 0.079, "c": 0.083}}}, "ground_state": {"method": "r²SCAN", "program": "dft", "energy_above_hull_meV_per_atom": 0, "magnetic_order": "none"}, "notes_on_the_results": {"notes": ["The zone's boundary is listed only where a wave doubles the cell. The softest mode there has 50% of its kinetic energy on Ge and 50% on Y, and moves the atoms mostly along c. Ge moves furthest.", "The spectrum has no gap wider than 6 cm⁻¹."]}, "run_times": {"this_property": ["r²SCAN single point (8 atoms, 720 k-points): 39 s on 4 vCPUs (Intel Xeon).", "r²SCAN single point, 44 runs: from 16 s (8 atoms, 720 k-points) to 4.1 min (32 atoms, 180 k-points) on 16 vCPUs, summing to 70 min.", "phonopy, phonon spectrum and thermal properties from given force constants (8 atoms): 2 s on 4 vCPUs (AMD EPYC).", "phonopy, phonon density of states from given force constants (8 atoms): 2 s on 4 vCPUs (AMD EPYC).", "phonopy, phonon dispersion from given force constants (8 atoms): 2 s on 4 vCPUs (AMD EPYC).", "Together these used 19 vCPU-hours."]}}